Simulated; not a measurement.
{"formula": "LaZn2Al3", "space_group": "C2/m", "property": "plasma frequency and Fermi velocity", "method": {"name": "r²SCAN", "program": "The DFT code and BoltzTraP2 26.3.1", "known_error": "In our tests on 28 metals, its plasma frequencies missed the measured ones by 13% in the median and were mostly too high, most of all in the magnets Fe and FeSn, at 1.7 and 2.6 times the measured."}, "notes": ["BoltzTraP2 interpolated the bands from 5969 irreducible k-points. The sums over the Fermi surface are at 300 K, without spin–orbit coupling. The plasma frequency is Drude's, unscreened. All electrons are taken to have one mean free path λ, which isn't calculated. Correlations that make electrons heavier are left out."], "values": {"plasma_frequency_eV": 3.5, "rms_fermi_velocity_1e5_m_per_s": 5.46, "resistivity_times_mean_free_path_1e-16_ohm_m2": 23.9, "lowest_plasma_frequency_eV": 2.45, "highest_plasma_frequency_eV": 4.22, "resistivity_times_mean_free_path_along_best_axis_1e-16_ohm_m2": 17.5, "resistivity_times_mean_free_path_along_worst_axis_1e-16_ohm_m2": 43.0}, "structure": {"cell": {"a": 15.726, "b": 4.217, "c": 7.768, "beta": 115.15}, "sites": [["La", "4i", 0.1516, 0, 0.0784], ["Zn", "4i", 0.1932, 0, 0.6869], ["Zn", "4i", 0.4825, 0, 0.8342], ["Al", "4i", 0.0367, 0, 0.3685], ["Al", "4i", 0.318, 0, 0.5533], ["Al", "4i", 0.4025, 0, 0.3123]], "relaxed_in": "r²SCAN", "starting_structure": "a calculated one from the Alexandria database"}, "ground_state": {"method": "r²SCAN", "program": "dft", "energy_above_hull_meV_per_atom": 81, "magnetic_order": "none"}, "notes_on_the_results": {"notes": ["The plasma frequency is 4.22 eV along b, 3.59 at 5° from a and 2.45 at 5° from the normal to the ab plane, with a root mean square of 3.50. On their own k-mesh, these sums have 0.31 states per eV and atom at the Fermi level.", "The resistivity times λ is 17.5 × 10⁻¹⁶ Ω m² along b, 22.1 at 5° from a and 43.0 at 5° from the normal to the ab plane, with a harmonic mean of 23.9."]}, "run_times": {"this_property": ["r²SCAN single point with band energies, 11 runs (12 atoms, 200 k-points): from 15 s (bands at 112 k-points) to 67 s (bands at 1,990 k-points) on 16 vCPUs (Intel Xeon), summing to 6.4 min.", "BoltzTraP2, band interpolation and Boltzmann transport, 4 runs (12 atoms, 6 bands): from 2 s (112 irreducible k-points) to 16 s (2,017 irreducible k-points) on 4 vCPUs (AMD EPYC), summing to 25 s.", "BoltzTraP2, band interpolation and Boltzmann transport (12 atoms, 6 bands, 5,969 irreducible k-points): 76 s on 32 vCPUs (Intel Xeon).", "Together these used 2.4 vCPU-hours."]}}